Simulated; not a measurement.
{"material": "Nb(110) on TaN-ended Ta₂N(−12−11) (ε-Fe₂N structure)", "family": "metal films on conducting carbides and nitrides", "design": {"metal": "Nb(110)", "substrate": "Ta2N(-12-11):TaN"}, "interface": "Nb(110) on TaN-ended Ta₂N(−12−11) (ε-Fe₂N structure)", "metal_structure": "bcc", "model": "A clean film on a clean face, at 0 K. It is strained to a common cell with at least six of its atoms to a layer, and never to a smaller one or a multiple of that, even where the two lattices match, so it usually meets the face at many different sites. The work of adhesion is the work to part them, or twice the metal's surface energy if that is less. The contact angle follows from it by the Young–Dupré equation.", "method": "r²SCAN+rVV10 with PAW at 450 eV, in the DFT code. The learned potential PET-MAD searched for the face's reconstruction and the film's placing, and DFT relaxed the lowest that it found, with the ceramic's lower half held and the film's outer layers rigid. There is no dipole correction. Each material's crystal and surface energy, and an insulator's band edges, were calculated once beforehand, and aren't among this design's timed runs.", "check_against_measurements": {"summary": "The work of adhesion was compared with published wetting, mostly read at second hand (Samsonov 1980, Xiao 1996, Nicholas 1998, Frage 2002, and others). Nearly all is of liquid drops, whose works were divided by 0.78, the median ratio of the liquids' measured tensions to the calculated surface energies. Only six pairs on these crystals were scored, too few for a verdict. Changes between Ag, Cu, Co and Ni on TiN were 0.89 J/m² off, against 1.68 for predicting none. The one change of substrate was 2.7 J/m² off, against a single doubtful angle for Co on ZrN, so the least change is supported only for a change of metal. On TiN and TiC, Ag, Cu, Co and Sn came out 0.5 to 1.2 J/m² too high. Pairs that reacted in the laboratory or were disputed were left out, though some are allowed here, such as Co on TiC. The angle was not scored, and the height is unchecked. Those six are all on the rock salt structure. Two that were found later, Cu on Mo₂C and Ag on Ti₂SnC, were missed by 0.1 and 0.2 J/m². The second was calculated to wet fully, so its value is just twice silver's surface energy. The other structures are unchecked, as are films of Sb, Bi and compounds.", "properties": {"work of adhesion": {"bar": "missed, with an error in a change of 1.30 J/m² where at most 0.45 was allowed, on 4 independent changes where 8 were needed", "least_change_taken_as_resolved": "1.5 J/m²"}}}, "warnings": ["This face's ending names its highest atoms, or an ionic crystal's highest cation, which needn't make up its whole outer plane."], "work_of_adhesion_J_per_m2": 4.19, "work_to_part_J_per_m2": 4.19, "work_to_part_before_sides_relax_J_per_m2": 4.75, "work_to_part_by_PET_MAD_J_per_m2": 3.87, "given_back_as_sides_relax_J_per_m2": {"film": 0.27, "ceramic": 0.29}, "contact_angle_degrees": 46, "metal_surface_energy_J_per_m2": 2.48, "ceramic_surface_energy_mean_of_both_faces_J_per_m2": 2.78, "first_layer_above_highest_ceramic_atom_angstrom": 2.17, "first_layer_to_nearest_ceramic_atom": {"Nb–Ta": {"least_angstrom": 2.67, "mean_angstrom": 2.79, "film_atoms": 13, "film_atoms_near_the_least": 13, "near_means_within_angstrom": 0.35}, "Nb–N": {"least_angstrom": 2.22, "mean_angstrom": 3.16, "film_atoms": 13, "film_atoms_near_the_least": 2, "near_means_within_angstrom": 0.35}}, "in_the_top_angstrom_of_a_cell_of_the_bare_face": "2 N and 6 Ta", "area_angstrom2": 102.1, "film_principal_strains": [0.0608, -0.0358], "angle_as_laid_between_film_shortest_in_plane_bond_and_face_shortest_repeat_degrees": 23.1, "k_mesh": [4, 2, 1], "crystals": ["Ta₂N is indexed in P-31m, with a = 5.279 Å, c = 4.921 Å, as DFT relaxed it. It started from the Materials Project's entry mp-1079438, which PET-MAD relaxed first."], "structure_relaxed_by_PET_MAD": {"cell_angstrom": [[7.217, 0.0, 0.0], [-2.849, 14.149, 0.0], [0.0, 0.0, 28.427]], "elements": ["Ta", "Ta", "Ta", "Ta", "Ta", "Ta", "N", "N", "N", "N", "Ta", "Ta", "Ta", "Ta", "Ta", "Ta", "N", "N", "Ta", "Ta", "Ta", "Ta", "Ta", "Ta", "N", "N", "N", "N", "Ta", "Ta", "Ta", "Ta", "Ta", "Ta", "N", "N", "Ta", "Ta", "Ta", "Ta", "Ta", "Ta", "N", "N", "N", "N", "Ta", "Ta", "Ta", "Ta", "Ta", "Ta", "N", "N", "Ta", "Ta", "Ta", "Ta", "Ta", "Ta", "N", "N", "N", "N", "Ta", "Ta", "Ta", "Ta", "Ta", "Ta", "N", "N", "Nb", "Nb", "Nb", "Nb", "Nb", "Nb", "Nb", "Nb", "Nb", "Nb", "Nb", "Nb", "Nb", "Nb", "Nb", "Nb", "Nb", "Nb", "Nb", "Nb", "Nb", "Nb", "Nb", "Nb", "Nb", "Nb", "Nb", "Nb", "Nb", "Nb", "Nb", "Nb", "Nb", "Nb", "Nb", "Nb", "Nb", "Nb", "Nb", "Nb", "Nb", "Nb", "Nb", "Nb", "Nb", "Nb", "Nb", "Nb", "Nb", "Nb", "Nb", "Nb"], "positions_angstrom": [[-0.924, 12.582, 13.574], [0.379, 5.331, 13.537], [4.424, 10.279, 13.612], [5.482, 3.115, 13.616], [2.253, 7.895, 13.601], [3.948, 0.577, 13.578], [4.223, 12.41, 13.444], [5.487, 5.237, 13.515], [0.224, 7.514, 13.529], [1.86, 0.544, 13.517], [-0.033, 9.751, 13.375], [1.735, 2.685, 13.378], [2.154, 12.078, 13.335], [3.354, 5.21, 13.353], [5.33, 7.365, 13.322], [6.946, 0.437, 13.287], [3.861, 8.63, 12.369], [5.361, 1.508, 12.272], [2.377, 9.834, 11.339], [3.844, 2.767, 11.31], [4.32, 12.231, 11.266], [5.712, 5.113, 11.297], [0.426, 7.499, 11.307], [1.931, 0.432, 11.295], [0.244, 9.631, 11.18], [1.718, 2.567, 11.156], [2.196, 11.972, 11.17], [3.588, 4.923, 11.17], [2.027, 14.109, 10.931], [3.408, 7.075, 10.952], [-1.896, 9.398, 10.967], [-0.403, 2.346, 10.973], [0.076, 11.753, 10.974], [1.486, 4.685, 10.948], [-1.401, 12.981, 9.963], [-0.009, 5.894, 9.973], [5.746, 7.113, 8.975], [7.17, 0.038, 8.975], [0.46, 9.472, 8.974], [1.884, 2.397, 8.974], [2.39, 11.829, 8.974], [3.814, 4.754, 8.974], [2.184, 13.968, 8.788], [3.608, 6.893, 8.788], [-1.678, 9.251, 8.788], [-0.253, 2.177, 8.788], [-1.838, 11.378, 8.619], [-0.414, 4.303, 8.619], [0.067, 13.706, 8.619], [1.492, 6.631, 8.619], [3.411, 9.024, 8.574], [4.836, 1.95, 8.574], [1.892, 10.266, 7.622], [3.317, 3.191, 7.622], [0.38, 11.506, 6.736], [1.805, 4.431, 6.736], [2.372, 13.814, 6.606], [3.796, 6.739, 6.606], [-1.487, 9.098, 6.606], [-0.062, 2.023, 6.606], [-1.685, 11.241, 6.297], [-0.261, 4.166, 6.297], [0.232, 13.583, 6.298], [1.656, 6.509, 6.298], [1.37, 8.58, 6.499], [2.795, 1.505, 6.499], [3.445, 11.113, 6.504], [4.869, 4.039, 6.504], [-1.95, 13.413, 6.347], [-0.525, 6.339, 6.347], [5.266, 7.505, 5.5], [6.69, 0.43, 5.5], [3.452, 10.375, 16.115], [5.988, 11.388, 16.051], [3.723, 13.478, 15.779], [8.364, 12.599, 15.931], [6.27, 14.795, 15.755], [4.433, 17.027, 15.793], [2.508, 19.256, 15.759], [1.806, 15.874, 15.954], [7.052, 18.096, 15.84], [5.18, 20.404, 16.005], [2.944, 22.544, 15.92], [7.744, 21.347, 15.97], [8.298, 9.395, 16.022], [3.35, 8.794, 18.346], [5.88, 9.89, 18.311], [3.719, 12.129, 18.29], [8.404, 10.998, 18.329], [6.264, 13.2, 18.268], [4.185, 15.323, 18.2], [2.143, 17.504, 18.216], [8.815, 14.282, 18.255], [6.724, 16.457, 18.195], [4.697, 18.616, 18.247], [2.627, 20.768, 18.265], [7.304, 19.654, 18.26], [5.178, 21.841, 18.312], [3.542, 10.445, 20.597], [6.098, 11.533, 20.597], [3.994, 13.71, 20.597], [8.654, 12.622, 20.597], [6.551, 14.798, 20.597], [4.447, 16.975, 20.597], [2.344, 19.152, 20.597], [1.891, 15.887, 20.597], [7.004, 18.064, 20.597], [4.9, 20.24, 20.597], [2.796, 22.417, 20.597], [7.456, 21.329, 20.597], [8.202, 9.356, 20.597], [3.315, 8.812, 22.927], [5.872, 9.901, 22.927], [3.768, 12.077, 22.927], [8.428, 10.989, 22.927], [6.324, 13.166, 22.927], [4.221, 15.343, 22.927], [2.117, 17.52, 22.927], [8.881, 14.254, 22.927], [6.777, 16.431, 22.927], [4.674, 18.608, 22.927], [2.57, 20.785, 22.927], [7.23, 19.696, 22.927], [5.126, 21.873, 22.927]]}, "structure_relaxed_by_DFT": {"cell_angstrom": [[7.217, 0.0, 0.0], [-2.849, 14.149, 0.0], [0.0, 0.0, 28.427]], "elements": ["Ta", "Ta", "Ta", "Ta", "Ta", "Ta", "N", "N", "N", "N", "Ta", "Ta", "Ta", "Ta", "Ta", "Ta", "N", "N", "Ta", "Ta", "Ta", "Ta", "Ta", "Ta", "N", "N", "N", "N", "Ta", "Ta", "Ta", "Ta", "Ta", "Ta", "N", "N", "Ta", "Ta", "Ta", "Ta", "Ta", "Ta", "N", "N", "N", "N", "Ta", "Ta", "Ta", "Ta", "Ta", "Ta", "N", "N", "Ta", "Ta", "Ta", "Ta", "Ta", "Ta", "N", "N", "N", "N", "Ta", "Ta", "Ta", "Ta", "Ta", "Ta", "N", "N", "Nb", "Nb", "Nb", "Nb", "Nb", "Nb", "Nb", "Nb", "Nb", "Nb", "Nb", "Nb", "Nb", "Nb", "Nb", "Nb", "Nb", "Nb", "Nb", "Nb", "Nb", "Nb", "Nb", "Nb", "Nb", "Nb", "Nb", "Nb", "Nb", "Nb", "Nb", "Nb", "Nb", "Nb", "Nb", "Nb", "Nb", "Nb", "Nb", "Nb", "Nb", "Nb", "Nb", "Nb", "Nb", "Nb", "Nb", "Nb", "Nb", "Nb", "Nb", "Nb"], "positions_angstrom": [[-0.934, 12.574, 13.511], [0.326, 5.309, 13.481], [4.375, 10.269, 13.61], [5.449, 3.12, 13.613], [2.238, 7.797, 13.546], [3.928, 0.601, 13.549], [4.199, 12.413, 13.42], [5.433, 5.247, 13.472], [0.158, 7.55, 13.687], [1.833, 0.55, 13.48], [-0.051, 9.774, 13.306], [1.67, 2.701, 13.338], [2.138, 12.121, 13.29], [3.301, 5.174, 13.31], [5.296, 7.35, 13.253], [6.928, 0.442, 13.284], [3.834, 8.621, 12.345], [5.352, 1.526, 12.262], [2.375, 9.832, 11.312], [3.826, 2.777, 11.268], [4.327, 12.219, 11.257], [5.698, 5.118, 11.268], [0.393, 7.492, 11.304], [1.927, 0.429, 11.27], [0.248, 9.637, 11.158], [1.702, 2.567, 11.146], [2.193, 11.972, 11.147], [3.571, 4.914, 11.157], [2.008, 14.118, 10.93], [3.374, 7.066, 10.923], [-1.906, 9.436, 10.964], [-0.435, 2.364, 10.96], [0.074, 11.757, 10.928], [1.47, 4.684, 10.92], [-1.404, 12.974, 9.954], [-0.004, 5.892, 9.967], [5.746, 7.113, 8.975], [7.17, 0.038, 8.975], [0.46, 9.472, 8.974], [1.884, 2.397, 8.974], [2.39, 11.829, 8.974], [3.814, 4.754, 8.974], [2.184, 13.968, 8.788], [3.608, 6.893, 8.788], [-1.678, 9.251, 8.788], [-0.253, 2.177, 8.788], [-1.838, 11.378, 8.619], [-0.414, 4.303, 8.619], [0.067, 13.706, 8.619], [1.492, 6.631, 8.619], [3.411, 9.024, 8.574], [4.836, 1.95, 8.574], [1.892, 10.266, 7.622], [3.317, 3.191, 7.622], [0.38, 11.506, 6.736], [1.805, 4.431, 6.736], [2.372, 13.814, 6.606], [3.796, 6.739, 6.606], [-1.487, 9.098, 6.606], [-0.062, 2.023, 6.606], [-1.685, 11.241, 6.297], [-0.261, 4.166, 6.297], [0.232, 13.583, 6.298], [1.656, 6.509, 6.298], [1.37, 8.58, 6.499], [2.795, 1.505, 6.499], [3.445, 11.113, 6.504], [4.869, 4.039, 6.504], [-1.95, 13.413, 6.347], [-0.525, 6.339, 6.347], [5.266, 7.505, 5.5], [6.69, 0.43, 5.5], [3.536, 10.369, 16.14], [6.015, 11.347, 15.981], [3.726, 13.444, 15.733], [8.353, 12.567, 15.867], [6.25, 14.763, 15.702], [4.409, 17.005, 15.74], [2.498, 19.239, 15.722], [1.791, 15.876, 15.941], [7.034, 18.082, 15.809], [5.261, 20.399, 15.91], [3.095, 22.497, 15.794], [7.84, 21.429, 15.869], [8.398, 9.372, 15.908], [3.388, 8.782, 18.282], [5.932, 9.863, 18.229], [3.749, 12.138, 18.229], [8.433, 10.977, 18.23], [6.291, 13.187, 18.194], [4.184, 15.312, 18.124], [2.14, 17.505, 18.142], [8.816, 14.279, 18.172], [6.712, 16.459, 18.118], [4.706, 18.605, 18.153], [2.664, 20.759, 18.156], [7.317, 19.64, 18.166], [5.22, 21.817, 18.209], [3.556, 10.433, 20.476], [6.113, 11.521, 20.476], [4.009, 13.698, 20.476], [8.669, 12.61, 20.476], [6.565, 14.786, 20.476], [4.462, 16.963, 20.476], [2.358, 19.14, 20.476], [1.905, 15.875, 20.476], [7.018, 18.052, 20.476], [4.915, 20.228, 20.476], [2.811, 22.405, 20.476], [7.471, 21.317, 20.476], [8.216, 9.344, 20.476], [3.33, 8.8, 22.806], [5.886, 9.889, 22.806], [3.783, 12.065, 22.806], [8.443, 10.977, 22.806], [6.339, 13.154, 22.806], [4.235, 15.331, 22.806], [2.132, 17.508, 22.806], [8.896, 14.242, 22.806], [6.792, 16.419, 22.806], [4.688, 18.596, 22.806], [2.584, 20.773, 22.806], [7.245, 19.684, 22.806], [5.141, 21.861, 22.806]]}, "run_times": ["search of a film's placings with PET-MAD (124 atoms): 61 s on 16 vCPUs (Intel Xeon).", "r²SCAN+rVV10 relaxation of a slab, 5 runs (52 to 124 atoms): 53 to 606 s each on 16 vCPUs (AMD EPYC, Intel Xeon)."]}